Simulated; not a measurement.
{"formula": "LaTiO2N", "space_group": "I2_12_12_1", "property": "lattice thermal conductivity", "of": {"temperature_K": 300}, "method": {"name": "harmonic phonons by finite displacements in r²SCAN", "program": "Our DFT code for the forces and phonopy 4.13 for the interpolation, with our own scripts for the force constants and sums", "known_error": "In our tests of r²SCAN, 11 of 136 crystals with a measured structure had an imaginary mode, and in 7 crystals whose lowest mode was at 20i to 73i cm⁻¹, VASP's lay within 9 cm⁻¹ of it."}, "notes": ["Wavevectors q are in the reciprocal axes of the conventional cell.", "The remaining notes are on the crystal's structure and ground state.", "The gap in r²SCAN is typically 20 to 30% too narrow, by our tests."], "caution": "Some of these results are doubtful; see the notes after them.", "values": {"conductivity_W_per_m_K": null}, "structure": {"cell": {"a": 5.614, "b": 5.629, "c": 7.778}, "sites": [["La", "4b", 0.25, 0.0072, 0], ["Ti", "4a", 0.7302, 0, 0.25], ["O", "4b", 0.25, 0.5727, 0], ["O", "4c", 0, 0.25, 0.2062], ["N", "4c", 0, 0.25, 0.7849]], "relaxed_in": "r²SCAN", "starting_structure": "a calculated one from the Materials Project"}, "ground_state": {"method": "r²SCAN", "program": "our DFT code", "energy_above_hull_meV_per_atom": 0, "magnetic_order": "none"}, "notes_on_the_results": {"notes": ["No conductivity was calculated, since the Boltzmann equation needs every phonon to be real.", "There are imaginary modes at 2 of the 5 wavevectors that were calculated. The lowest calculated mode is 68i cm⁻¹ at the zone-boundary point q = (0, 0, 1). It has 42% of its kinetic energy on La, 34% on O and 21% on Ti. O moves furthest. So the crystal would distort at 0 K, unless zero-point motion prevents it. Heat can make such a structure stable, which harmonic phonons can't show."]}, "run_times": {"this_property": ["Our DFT code, r²SCAN single point, 19 runs (10 atoms, 6×6×6 k-mesh): 23 to 35 s each on 4 vCPUs (AMD EPYC), summing to 10 min.", "Our DFT code, r²SCAN single point, 55 runs (20 atoms, 108 k-points): 13 to 22 s each on 16 vCPUs (AMD EPYC), summing to 15 min.", "Our DFT code, r²SCAN DFPT permittivity and Born charges with their ground state (10 atoms, 5×5×5 k-mesh, further k-points of its own for the field's response): 19 s on 16 vCPUs (AMD EPYC).", "phonopy, phonon spectrum and thermal properties from given force constants (10 atoms): 7 s on 4 vCPUs (AMD EPYC).", "phonopy, phonon density of states from given force constants (10 atoms): 4 s on 4 vCPUs (AMD EPYC).", "Together these used 4.9 vCPU-hours."]}}